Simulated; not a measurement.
{"formula": "Cm2SiI2", "space_group": "P-3m1", "property": "relaxed structure and formation energy", "method": {"name": "r²SCAN+rVV10", "program": "dft", "known_error": "On compounds of Pa to Cm in our tests, with or without rVV10, it missed over 50 measured formation enthalpies by 0.07 to 0.08 eV per atom and 147 volumes by 2.2% on average."}, "notes": ["DFT took every step of the relaxation. No distortion of lower symmetry was looked for, except any that an order of spins or orbitals brings, so the crystal may be unstable against one.", "The values with spin–orbit coupling rest on a further run, with no atom moved and the spins started along c. All the others leave it out. With Pa to Cm we haven't tested the coupling's effect on the formation energy against measurement, and it can differ much between functionals and between programs.", "The hull is built from a list of measured and predicted phases of these elements, in the same method. Most of those were relaxed by a learned potential and then loosely by DFT, which in a few left the potential's cell as it was.", "In our tests the cohesive energies of Th to Cm missed by up to 1 eV per atom.", "The density takes Cm's mass number as 247.", "The states at the Fermi level are averaged over about 0.1 eV.", "Nearly all the compounds of Cm from which the hull is built are copies of like elements' compounds, so a missing competing phase is likelier than usual.", "Curium has no stable isotope, so this crystal is radioactive.", "Without a U, r²SCAN+rVV10 can turn an insulating oxide or halide with moments into a metal."], "caution": "Some of these results are doubtful; see the notes after them.", "values": {"formation_energy_eV_per_atom": -1.18, "energy_above_hull_meV_per_atom": 0, "cohesive_energy_eV_per_atom": 4.38, "band_gap_eV": 0.0, "states_at_fermi_level_per_eV_per_atom": 0.12, "unenhanced_sommerfeld_coefficient_mJ_per_K2_per_mol_of_atoms": 0.28, "density_g_per_cm3": 7.65, "volume_Å3_per_atom": 33.68, "magnetic_order": "ferromagnetic", "kind_of_order_is_decided_in_this_method": false, "net_moment_μB_per_formula_unit": 14.0, "formation_energy_with_spin_orbit_eV_per_atom": -1.155, "band_gap_with_spin_orbit_eV": 0.0, "states_at_fermi_level_with_spin_orbit_per_eV_per_atom": 0.13, "dimensions_of_bonding": 2, "is_polar": false, "nearest_neighbours_Å": {"Cm–Si": 2.93, "Cm–I": 3.2}, "neighbours": {"Cm": "3 Si at 2.93 Å and 3 I at 3.20 Å", "Si": "6 Cm at 2.93 Å [octahedron, angles 87 to 93°]", "I": "3 Cm at 3.20 Å"}, "lowest_mixture_of_other_formulas": [{"formula": "Cm3SiI3", "space_group": "I4_132", "share_of_atoms": 0.467, "formation_energy_eV_per_atom": -1.202, "structure_is_by_analogy": true}, {"formula": "CmI3", "space_group": "Cmcm", "share_of_atoms": 0.267, "formation_energy_eV_per_atom": -1.534, "structure_is_by_analogy": true}, {"formula": "CmSi", "space_group": "Cmcm", "share_of_atoms": 0.267, "formation_energy_eV_per_atom": -0.75, "structure_is_by_analogy": true}], "energy_above_that_mixture_meV_per_atom": -10}, "structure": {"cell": {"a": 4.259, "c": 10.719}, "sites": [["Cm", "2d", "1/3", "2/3", 0.1488], ["Si", "1a", 0, 0, 0], ["I", "2d", "1/3", "2/3", 0.6608]], "relaxed_in": "r²SCAN+rVV10", "before_relaxation": {"source": "a guess, made by putting other elements into another crystal's structure, with its cell estimated from like compounds, by learned potentials and a fit to DFT's volumes", "space_group": "P-3m1", "cell": {"a": 4.249, "c": 11.231}, "sites": [["Cm", "2d", "1/3", "2/3", 0.1405], ["Si", "1a", 0, 0, 0], ["I", "2d", "1/3", "2/3", 0.679]]}}, "notes_on_the_results": {"notes": ["Another state ties with parallel spins, which are shown by convention.", "Through its 3 I, Cm shares corners with 6 Cm (Cm–I–Cm 84°). That count leaves out Si.", "The strongest bonds, judged by their lengths, form layers, and the shortest contact between those is I–I at 4.23 Å.", "The formation energy is relative to antiferromagnetic distorted double hcp Cm, diamond Si and solid I₂.", "Another structure of this formula, one built by analogy with a form of Sm₂SiI₂, in space group R-3m, lies 1 meV per atom below the crystal, which counts as a tie, and has nearly the same volume.", "The relaxed crystal is itself among the listed phases, one built by analogy with a form of Gd₂SiI₂.", "The magnetic order is undecided, since the lowest states are too close to rank with confidence.", "It has no gap, as the valence and conduction bands overlap, by at least 0.37 eV.", "With spin–orbit coupling it has no gap, as the valence and conduction bands, of both spins together, overlap by at least 0.36 eV. Without it there is none, as they overlap by at least 0.37 eV. The two overlaps come from different k-points, so a change in them needn't all be the coupling's.", "r²SCAN+rVV10 can choose the wrong magnetic order in a metal."]}, "run_times": {"relaxation_and_ground_state": ["r²SCAN+rVV10 single point, 4 runs (5 atoms, spin-polarised): from 30 s (256 k-points, light settings) to 55 s (243 k-points, light settings) on 4 vCPUs (Intel Xeon), summing to 2.8 min.", "r²SCAN+rVV10 single point, 6 runs (10 atoms, 128 k-points, spin-polarised, light settings): 7 to 27 s each on 16 vCPUs, summing to 1.8 min.", "r²SCAN+rVV10 relaxation, 7 runs (spin-polarised): from 34 s (5 atoms, 576 k-points, 5 steps) to 4.6 min (10 atoms, 60 k-points, 8 steps) on 16 vCPUs, summing to 11 min.", "r²SCAN+rVV10 single point with band energies, 4 runs (5 atoms, 576 k-points, spin-polarised): from 30 s (bands at 10 k-points) to 84 s (bands at 450 k-points) on 16 vCPUs (Intel Xeon), summing to 3.2 min.", "r²SCAN+rVV10 single point with density of states (5 atoms, 144 k-points, 1,152-point k-mesh for the density of states, spin-polarised): 37 s on 16 vCPUs (Intel Xeon).", "r²SCAN+rVV10+SOC single point with density of states (5 atoms, 144 k-points, 1,152-point k-mesh for the density of states): 1.8 min on 16 vCPUs (Intel Xeon).", "r²SCAN+rVV10+SOC single point with band energies (5 atoms, 144 k-points, bands at 17 k-points): 75 s on 16 vCPUs (Intel Xeon).", "Together these used 5.5 vCPU-hours."]}}